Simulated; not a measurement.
{"material": "amorphous Hf₀.₇Nb₀.₃O₁.₅₆N₀.₃₉ on GaN", "family": "amorphous insulators on GaN and silicon carbide", "design": {"channel": "GaN", "host": "Hf", "guest": "Nb", "share": 0.3, "nitrogen": 0.2}, "what": "band alignment of amorphous Hf₀.₇Nb₀.₃O₁.₅₆N₀.₃₉ on GaN(0001)", "method": "The line-up is the mean of 10 stacks in r²SCAN, and the insulator's edges are the median of 6 vibrating cells in dielectric-dependent PBE0. All were quenched with the learned potential PET-MAD. The channel's edges are HSE06's, with spin–orbit coupling. The code is our DFT code, but for the channel's lattice and spin–orbit shift and the permittivity, which are VASP's. The interfaces are abrupt, with no interlayer. A stack has a gap if r²SCAN gives it over 0.3 eV at its one k-point. The others are averaged in, and the barriers are unsound if they are the majority. The optical permittivity is from r²SCAN in VASP.", "check_against_measurements": {"summary": "Barriers for holes were compared with 18 photoemission values from three groups, mostly of simple oxides on GaN. A change of insulator within one group's values was 0.63 eV off, against 1.03 eV for predicting no change, but among the metal oxides alone it was hardly better than predicting no change. Barriers for electrons failed the same check (1.6 eV off, no better than no change), and oxynitrides, the interface's own dipole and the other properties are unchecked.", "properties": {"barrier for holes": {"bar": "missed, with an error in a change of 0.63 eV, where 0.5 was allowed and predicting no change gives 1.03", "least_change_taken_as_resolved": "0.65 eV"}}, "failed": {"barrier for electrons": "an error in a change of 1.63 eV, against a bar of 0.50 and 1.60 for predicting no change"}}, "known_limit": "Against 12 measured cases on GaN and SiC, ten of this method's conduction edges were within about 0.8 eV, as often high as low. MgO's was about 3 eV too low, and that of an oxide of Al and Ti 1.5 eV too high. So a change in the barrier for electrons between insulators was no better than predicting none.", "caveats": ["By our own rule, a cell is partly crystallised if its cations' strongest Bragg peak is over half a perfect crystal's. Glassy ones have 0.15 to 0.4 of it, and some lie between.", "The hybrid's gaps of these glasses can miss those of real films by about 2 eV either way. Silica's is 9.9 eV against a measured 8.9 (Afanas'ev and Stesmans, 2000), and MgO's barriers on GaN are 2.3 eV for holes and 0.1 for electrons, against a measured 1.2 and 2.8 (Supardan and colleagues, 2019)."], "against_photoemission": "This very pair wasn't compared. In the check's HfO₂ on GaN, the barrier for holes is 0.31 eV above the median of 2 series of measurements (whose values span 1.3 eV). Nitrogen moves the valence edge, and this design may miss by another amount.", "percent_of_stacks_with_a_gap": 100.0, "channel_gap_ev": 3.154, "values": {"electron_barrier_ev": 0.779, "hole_barrier_ev": 0.173, "insulator_gap_ev": 4.106, "density_g_cm3": 7.808, "optical_permittivity": 4.992}, "standard_errors_of_sampling": {"electron_barrier_ev": 0.08, "hole_barrier_ev": 0.082, "insulator_gap_ev": 0.032, "density_g_cm3": 0.127, "optical_permittivity": 0.094}, "partly_crystallised_but_counted_with_the_rest": {"stacks": "0 of 10", "cells_of_the_glass": "0 of 6"}, "definitions": "The barrier for holes is the channel's valence edge less the insulator's, and that for electrons is the insulator's conduction edge less the channel's. By our own rule, the glass's valence edge passes over one filled level for every 20 anions, which in oxides usually puts it 0.2 to 0.7 eV under the highest, and with nitrogen can put it further. Its conduction edge passes over up to as many empty levels that are spread over fewer than ten atoms.", "run_times": ["r²SCAN and HSE06 on the channel's crystal in our DFT code (4 atoms): 11 s on 16 vCPUs (Intel Xeon).", "melt, quench and vibrations of the glass with PET-MAD, 6 runs (100 atoms): 852 to 2,712 s each on 4 vCPUs (AMD EPYC, Intel Xeon).", "r²SCAN relaxation of the glass in our DFT code, 6 runs (100 atoms): 165 to 1,984 s each on 16 vCPUs (AMD EPYC, Intel Xeon).", "levels of the glass in our DFT code, once with HSE06 and twice with dielectric-dependent PBE0, 6 runs (100 atoms): 348 to 822 s each on 16 vCPUs (AMD EPYC, Intel Xeon).", "melt and quench of the insulator on the channel with PET-MAD, 10 runs (283 atoms): 808 to 1,957 s each on 16 vCPUs (AMD EPYC, Intel Xeon).", "r²SCAN relaxation of the stack in our DFT code, 10 runs (373 atoms): 467 to 1,221 s each on 16 vCPUs (Intel Xeon)."]}